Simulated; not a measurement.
{"series": "Guests in place of Si at the coincidence interface of B20 CoSi(001) with two sheets of graphene", "what_changes": "the guest", "about": "These values are gathered from the members' own records, and the series may have further members that aren't given here. A pair of members is compared in the methods that have both. The methods disagree on it if two put it in opposite orders, each by more than any stated margin, and it's otherwise too close to tell if one is within that margin. Signs are counted likewise. A percentage is null where the mean size is within the margin. Agreement between methods doesn't show that they're right.", "quantities": [{"quantity": "segregation energy, in eV: the guest's lowest form at the interface less its lowest in the bulk, so negative where it's bound", "methods_and_checks": ["r²SCAN+rVV10 relaxations, from a learned potential's search, with the other methods as single points on those structures, scaled to their own lattices. They're at 0 K, with one guest in a small periodic cell. A guest is kept to its named sort of site, in the bulk too, though it may prefer another. In our tests on 6 cases at interfaces, twice the area moved the lowest segregation energy by 0.04 eV on average (8% of the mean size, and at most 0.11 eV), and the change in the work of separation by 0.07 eV on average (8% of the mean size, and at most 0.18 eV). Harder searches on other potentials found a form over 0.05 eV lower, in the bulk or at the interface, in none of 20 random cases, and on the faces in 4 of 20. None of those tests had a compound wire or SiO2. Too few measurements could be compared to pass or fail our segregation energies at interfaces. Against the only one, a loosely measured enthalpy at Al's interface with Al₂O₃, r²SCAN bound the guest too weakly, by 57% of the measured size."], "members": [{"member": "S in place of Si", "note": "r²SCAN gives CoSi moments here that are probably that functional's error, and which have moved its values at such interfaces by up to about 30%. So the other methods are the better guide. In r²SCAN+rVV10, at the interface, the final single point has forces of up to 0.42 eV/Å, so the form may lie somewhat lower. In r²SCAN+rVV10, at the interface, the cell without the guest is magnetic, which may be an artefact.", "r²SCAN+rVV10": -2.37, "rev-vdW-DF2": -2.12, "RPBE+D4": -2.25}, {"member": "Cl in place of Si", "note": "r²SCAN gives CoSi moments here that are probably that functional's error, and which have moved its values at such interfaces by up to about 30%. So the other methods are the better guide. In r²SCAN+rVV10, at the interface, the final single point has forces of up to 0.51 eV/Å, so the form may lie somewhat lower. In r²SCAN+rVV10, at the interface, the cell without the guest is magnetic, which may be an artefact.", "r²SCAN+rVV10": -4.46, "rev-vdW-DF2": -3.86, "RPBE+D4": -4.35}, {"member": "Co in place of Si", "note": "r²SCAN gives CoSi moments here that are probably that functional's error, and which have moved its values at such interfaces by up to about 30%. So the other methods are the better guide. In r²SCAN+rVV10, at the interface, the cell without the guest is magnetic, which may be an artefact.", "r²SCAN+rVV10": -0.48, "rev-vdW-DF2": -0.16, "RPBE+D4": -0.5}, {"member": "As in place of Si", "note": "r²SCAN gives CoSi moments here that are probably that functional's error, and which have moved its values at such interfaces by up to about 30%. So the other methods are the better guide. In r²SCAN+rVV10, at the interface, the final single point has forces of up to 0.34 eV/Å, so the form may lie somewhat lower. In r²SCAN+rVV10, at the interface, the cell without the guest is magnetic, which may be an artefact.", "r²SCAN+rVV10": -1.59, "rev-vdW-DF2": -1.42, "RPBE+D4": -1.5}], "agreement": {"margin": 0.05, "all methods": {"on_each_member's_sign": {"agree": 4, "disagree": 0}, "on_each_pair's_order": {"agree": 6, "disagree": 0}}, "rev-vdW-DF2 against r²SCAN+rVV10": {"on_each_member's_sign": {"agree": 4, "disagree": 0}, "on_each_pair's_order": {"agree": 6, "disagree": 0}, "mean_difference": 0.335, "mean_absolute_difference_as_percent_of_the_mean_size": 15.1, "mean_absolute_difference_in_changes_between_members_as_percent_of_their_mean_size": 10.7}, "RPBE+D4 against r²SCAN+rVV10": {"on_each_member's_sign": {"agree": 4, "disagree": 0}, "on_each_pair's_order": {"agree": 6, "disagree": 0}, "mean_difference": 0.075, "mean_absolute_difference_as_percent_of_the_mean_size": 3.8, "mean_absolute_difference_in_changes_between_members_as_percent_of_their_mean_size": 3.5}}}, {"quantity": "change in the ideal work of separation, in eV for each guest, when the interface is parted into two free faces, with the guest on the face of the wire", "methods_and_checks": ["r²SCAN+rVV10 relaxations, from a learned potential's search, with the other methods as single points on those structures, scaled to their own lattices. They're at 0 K, with one guest in a small periodic cell. A guest is kept to its named sort of site, in the bulk too, though it may prefer another. In our tests on 6 cases at interfaces, twice the area moved the lowest segregation energy by 0.04 eV on average (8% of the mean size, and at most 0.11 eV), and the change in the work of separation by 0.07 eV on average (8% of the mean size, and at most 0.18 eV). Harder searches on other potentials found a form over 0.05 eV lower, in the bulk or at the interface, in none of 20 random cases, and on the faces in 4 of 20. None of those tests had a compound wire or SiO2. This sort missed its lab check, of the sign of a guest's effect on adhesion. With the guest in the lowest form that counted on either face, r²SCAN (in some cases r²SCAN+rVV10) had the right sign in 12 of 13 cases where it lowers a measured adhesion, and in 6 of 11 where it raises one (3 of 11 before we found values on oxides' faces unsound, and stopped counting them). With the guest kept on the wire's face those were 9 of 13 and 9 of 11. Most of the measurements are loose, and a bare face can be far more reactive than a real one."], "members": [{"member": "S in place of Si", "note": "r²SCAN gives CoSi moments here that are probably that functional's error, and which have moved its values at such interfaces by up to about 30%. So the other methods are the better guide. In r²SCAN+rVV10, at the interface, the final single point has forces of up to 0.42 eV/Å, so the form may lie somewhat lower. In r²SCAN+rVV10, at the interface, the cell without the guest is magnetic, which may be an artefact. In r²SCAN+rVV10 and RPBE+D4, on the faces, the cell without the guest is magnetic, which may be an artefact.", "r²SCAN+rVV10": -0.06, "rev-vdW-DF2": -0.01, "RPBE+D4": -0.06}, {"member": "Cl in place of Si", "note": "r²SCAN gives CoSi moments here that are probably that functional's error, and which have moved its values at such interfaces by up to about 30%. So the other methods are the better guide. In r²SCAN+rVV10, at the interface, the final single point has forces of up to 0.51 eV/Å, so the form may lie somewhat lower. In r²SCAN+rVV10, at the interface, the cell without the guest is magnetic, which may be an artefact. In r²SCAN+rVV10 and RPBE+D4, on the faces, the cell without the guest is magnetic, which may be an artefact.", "r²SCAN+rVV10": -0.83, "rev-vdW-DF2": -0.58, "RPBE+D4": -0.77}, {"member": "Co in place of Si", "note": "r²SCAN gives CoSi moments here that are probably that functional's error, and which have moved its values at such interfaces by up to about 30%. So the other methods are the better guide. In r²SCAN+rVV10, at the interface, the cell without the guest is magnetic, which may be an artefact. In r²SCAN+rVV10 and RPBE+D4, on the faces, the cell without the guest is magnetic, which may be an artefact.", "r²SCAN+rVV10": 0.09, "rev-vdW-DF2": -0.11, "RPBE+D4": 0.0}, {"member": "As in place of Si", "note": "r²SCAN gives CoSi moments here that are probably that functional's error, and which have moved its values at such interfaces by up to about 30%. So the other methods are the better guide. In r²SCAN+rVV10, at the interface, the final single point has forces of up to 0.34 eV/Å, so the form may lie somewhat lower. In r²SCAN+rVV10, at the interface, the cell without the guest is magnetic, which may be an artefact. In r²SCAN+rVV10 and RPBE+D4, on the faces, the cell without the guest is magnetic, which may be an artefact.", "r²SCAN+rVV10": -0.1, "rev-vdW-DF2": -0.11, "RPBE+D4": -0.08}], "agreement": {"margin": 0.05, "all methods": {"on_each_member's_sign": {"agree": 2, "disagree": 1, "too_close_to_tell": 1}, "on_each_pair's_order": {"agree": 3, "disagree": 1, "too_close_to_tell": 2}}, "rev-vdW-DF2 against r²SCAN+rVV10": {"on_each_member's_sign": {"agree": 2, "disagree": 1, "too_close_to_tell": 1}, "on_each_pair's_order": {"agree": 3, "disagree": 1, "too_close_to_tell": 2}, "mean_difference": 0.0225, "mean_absolute_difference_as_percent_of_the_mean_size": 47.2, "mean_absolute_difference_in_changes_between_members_as_percent_of_their_mean_size": 50.4}, "RPBE+D4 against r²SCAN+rVV10": {"on_each_member's_sign": {"agree": 3, "disagree": 0, "too_close_to_tell": 1}, "on_each_pair's_order": {"agree": 5, "disagree": 0, "too_close_to_tell": 1}, "mean_difference": -0.0025, "mean_absolute_difference_as_percent_of_the_mean_size": 15.7, "mean_absolute_difference_in_changes_between_members_as_percent_of_their_mean_size": 16.8}}}]}